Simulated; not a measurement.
{"formula": "Ti12Nb6Ir", "space_group": "R-3", "property": "Mössbauer parameters", "of": {"nucleus": "193Ir"}, "method": {"name": "r²SCAN", "program": "dft", "known_error": "These runs use's own PAW data, which differ from the ground state's."}, "notes": ["Spin–orbit coupling is left out, which can move the gradients at and beside Ir. In our tests it moved some heavy elements' by next to nothing, and Bi's in Bi₂Se₃ by over half."], "values": {"sites": {"Ir": {"isomer_shift_mm_per_s": 2.01, "quadrupole_splitting_mm_per_s": -0.49, "Vzz_1e21_V_per_m2": -3.2, "asymmetry": 0, "Vzz_axis": "along c"}}}, "structure": {"cell": {"a": 9.754, "c": 12.163}, "sites": [["Ti", "18f", 0.0317, 0.1816, 0.8042], ["Ti", "18f", 0.0591, 0.8505, 0.4159], ["Nb", "18f", 0.0277, 0.4289, 0.702], ["Ir", "3a", 0, 0, 0]], "relaxed_in": "r²SCAN", "starting_structure": "a calculated one from the Alexandria database"}, "ground_state": {"method": "r²SCAN", "program": "dft", "energy_above_hull_meV_per_atom": 107, "magnetic_order": "none"}, "notes_on_the_results": {"notes": ["The parameters are for atoms at rest. Velocities are for the γ ray of 73 keV. The splitting has the sign of eQVzz, for the ground level's tabulated quadrupole moment Q of +751 mb (Stone, IAEA, INDC(NDS)-0833, 2021).", "By Löwdin's projections in the DFT code, Ir's d orbitals hold 7.92 electrons, and dxy + dx²−y² − (dxz + dyz)/2 − dz² is +0.04, with z along the axis of Vzz. These counts move charge from anions to cations, so they compare only between sites with like neighbours, and to about 0.03 electron. A positive imbalance makes Vzz more positive, but uneven p orbitals, which aren't counted, often outweigh it.", "The isomer shift is against Ir metal, from the density at the nucleus by a straight line that is fitted to the measured shifts of 7 sites. So few sites make the known error itself unsure, and five of them are complex ions, which we calculated in salts of our own choice."]}, "run_times": {"this_property": ["r²SCAN single point with electric field gradients (19 atoms, 648 k-points): 85 s on 16 vCPUs (Intel Xeon).", "r²SCAN single point with electric field gradients on a coarser k-mesh as a check (19 atoms, 250 k-points): 2.3 min on 4 vCPUs (Intel Xeon).", "r²SCAN single point (19 atoms, 250 k-points): 23 s on 16 vCPUs (Intel Xeon).", "Together these used 38 vCPU-minutes."]}}